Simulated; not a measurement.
{"formula": "La2MgSn2", "space_group": "P4/mbm", "property": "optical response and colour of a metal", "method": {"name": "r²SCAN", "program": "dft", "known_error": "In our tests on 21 metals, its reflectance near 633 nm missed the measured one by 4 percentage points in the median, but by 19 to 28 in copper, TiN and AuAl₂, and in an earlier test by 38 in VN."}, "notes": ["The spectrum is that of independent particles, without local fields or spin–orbit coupling. The free electrons' damping isn't calculated, but taken as 0.1 eV. The transitions between bands are smeared by 0.1 eV, and their lifetimes, which would smooth peaks and dips, are left out.", "A reflectance is a flat surface's at normal incidence, and the colour is that of its mirror reflection in daylight. They and ε are means over polarisations. The film is free-standing and has that mean ε, and the sunlight is AM1.5G. The sphere is far smaller than the wavelength, and a value for a range is a mean over photon energy. The dip is the lowest clear local minimum from 390 to 750 nm, and its place is only rough.", "r²SCAN misplaces the f levels of La, so the transitions from or to them are unreliable.", "The lowest plasmon is taken as the first energy at which ε₁ rises through zero with an ε₂ under 2, or under 5 if that zero is sharp. The strongest peak of energy loss can lie far higher. Over 8 eV ε₁ often grazes zero, so the plasmon can be many eV wide, and another zero could have counted. Its energy hasn't been tested against measurement."], "structure": {"cell": {"a": 7.984, "c": 4.763}, "sites": [["La", "4g", 0.1758, 0.6758, 0], ["Mg", "2b", 0, 0, 0.5], ["Sn", "4h", 0.3726, 0.8726, 0.5]], "relaxed_in": "r²SCAN", "starting_structure": "a calculated one from the Alexandria database"}, "values": {"unscreened_plasma_energy_of_free_electrons_eV": 2.23, "least_unscreened_plasma_energy_over_polarisations_eV": 2.1, "polarisation_of_plasmon_and_onset": "along c", "lowest_plasmon_eV": 12.43, "interband_onset_eV": null, "reflectance_percent": {"450 nm": 49, "550 nm": 48, "633 nm": 51, "650 nm": 51}, "permittivity_at_633_nm": {"ε1": 5.6, "ε2": 21}, "dip_in_reflectance": {"wavelength_nm": 520, "reflectance_percent": 47}, "interband_ε2": {"0.5 eV": 19, "0.75 eV": 18, "1 eV": 15, "1.25 eV": 18, "1.5 eV": 19, "2 eV": 21, "3 eV": 15, "5 eV": 7.2}, "colour_CIELAB": {"L*": 75, "a*": 2, "b*": 0, "C*": 2}, "sunlight_absorbed_by_an_opaque_piece_percent": 51, "daylight_through_a_10_nm_film_percent": 24, "width_of_hyperbolic_range_eV": 0.0, "absorption_of_a_small_sphere_in_water_um2_per_um3": {"400 to 700 nm": 13, "700 to 1350 nm": 4.1}, "mean_interband_ε2_from_800_to_2500_nm": 18}, "ground_state": {"method": "r²SCAN", "program": "dft", "energy_above_hull_meV_per_atom": 0, "magnetic_order": "none"}, "notes_on_the_results": {"notes": ["The free electrons' plasma energy is 2.23 eV (2.1 across c and 2.5 along c). The plasmon is given for light polarised along c, where the crystal conducts best. That polarisation's ε₁ first rises through zero at 0.52 eV, but with an ε₂ of 9.8 that is too damped to count as a plasmon. The lowest zero that is sharp, or has little loss, is the plasmon at 12.43 eV.", "Up to 8 eV, the mean ε₂ of the transitions between bands has a local peak of 23 at 1.8 eV. For light polarised along c, the ε₂ of the transitions between bands is already over 1 at 0.3 eV, the lowest energy that is looked at, so no onset is given. A clear window, in which it stays under 1 just above the plasmon, is looked for only where the plasmon lies under 5 eV.", "At 633 nm, depending on the polarisation, it reflects 52% across c and 48% along c, a contrast of 4 points.", "The absorption of a small sphere of it in water has no strong, clear peak between 0.5 and 5 eV, but rises to 75 μm² per μm³ by 5 eV. The sphere's plasmon needs ε₁ near −3.5 and a small ε₂.", "From 2.72 eV to 3.51 eV, ε₁ is negative for one polarisation and positive for another, and that is the widest of several such stretches. But to count as hyperbolic it has to be larger in size than ε₂ in both, and no such range is 0.05 eV wide. Within that stretch it comes nearest at 3.20 eV, where ε is −3.2 + 14i across c and 4.6 + 12i along c."]}, "run_times": {"this_property": ["r²SCAN single point with independent-particle optics (10 atoms, 192 k-points, 96-point k-mesh for the optics, 192 bands, k·p interpolation between the k-points): 83 s on 4 vCPUs (AMD EPYC)."]}}